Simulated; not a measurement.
{"material": "V₃Sb on O-terminated diamond(001)", "family": "contacts to diamond", "design": {"semiconductor": "diamond", "face": "(001)", "contact": "V3Sb", "termination": "O"}, "name": "V₃Sb on O-terminated diamond(001)", "semiconductor": "diamond", "semiconductor_face": "(001)", "contact": "V3Sb", "contact_structure": "relaxed from COD 1538993", "contact_space_group": "Pm-3n", "spin": "none, so any magnetic order is left out", "terminating_element": "O", "segregated_element": null, "method": "Periodic cells of alternating semiconductor and contact, each with two interfaces and its own orientation of the contact, which takes the strain. The learned potential PET-MAD chose each cell's endings and arrangement. Our DFT code then relaxed all but the semiconductor's middle in r²SCAN (PAW, 480 eV). A barrier joins r²SCAN's Fermi level to the bulk's HSE06 band edges through the electrostatic potential in that middle, with spin–orbit coupling in the valence edge. It and the interface energy are means of the cell's two interfaces. The interface energy is against the bulk semiconductor and the strained contact, whose strain energy is the learned potential's, at the chemical potentials given, which are in the middle of any range that is left free, and against the pure element for any added atoms. That with no reservoir has each cell at the potentials that favour it least, of those that the two crystals allow. A relaxation has settled once its forces are under 0.12 eV/Å and the next step promises under 0.03 eV, or once they are under 0.35 eV/Å and two steps have gained under 0.03 eV.", "check_against_measurements": {"summary": "This method failed its comparison with measurements on such contacts. Against published hole barriers of 38 contacts on bare or terminated diamond, it was 0.62 eV off (root mean square), and 0.31 eV too high on average. The difference between two contacts or terminations was 0.66 eV off, which ties with the 0.67 eV of predicting none. Compounds and interface energies are unchecked. That comparison came before terminated faces were made to keep their order, and a rerun of most of those cases was no better. The calculated gap is 5.30 eV, against a measured 5.47 (as quoted by Baumann and Nemanich, Journal of Applied Physics 83, 2072, 1998). So these values are this method's, and aren't known to be a real contact's.", "properties": {}}, "notes": ["with one cell, the barrier is that of the arrangement found, and another search could give a different one", "the interface energy includes the added atoms' binding, against their own gas or crystal, so it can be negative", "every interface is clean and at 0 K; the search lets the outer 3 to 4 Å of each crystal mix, which for a reactive metal can take up most or all of the contact, as that may be only 11 Å thick", "the search is short and can miss the lowest arrangement, and the barriers have no image lowering or band bending", "the k-mesh is shifted to leave out the zone's centre, so states at a band's very edge aren't sampled; a negative barrier means that the Fermi level lies in the band, and its size is rough", "VASP supplied the band edges' small steps from the k-mesh to the true extrema, and the spin–orbit shift", "each face has one terminating atom for each of its outer atoms, and the search favoured arrangements that keep that layer on it under the contact"], "electron_barrier_eV": 2.54, "hole_barrier_eV": 2.76, "hse06_band_gap_eV": 5.3, "interface_energy_J_per_m2": -2.35, "interface_energy_with_no_reservoir_J_per_m2": -2.29, "values_are": "means over the cells", "cells_without_a_result": 0, "barrier_standard_error_eV": 0.52, "barrier_standard_error_is": "from the 0.52 eV by which such a contact's cells usually scatter", "chemical_potentials_against_the_elements_eV": {"C": 0.0, "V": -0.19, "Sb": -0.56}, "cells": [{"contact_face": "(100)", "contact_strains_percent": [2.7, 2.7], "area_angstrom2": 25.4, "formula": "C88O8Sb7V20", "electron_barrier_eV": 2.54, "hole_barrier_eV": 2.76, "interface_energy_J_per_m2": -2.35, "k_mesh": [6, 6, 1], "largest_force_eV_per_angstrom": 0.281, "relaxation_settled": true, "thickest_mixed_layer_angstrom": 0.0, "contact_atoms": 27, "contact_atoms_over_3.6_angstrom_from_the_semiconductors": 21, "structure_from_the_learned_potential": {"lattice_angstrom": [[5.035, 0.0, 0.0], [0.0, 5.035, 0.0], [-2.511, -1.274, 39.13]], "species": ["V", "Sb", "V", "V", "O", "O", "O", "O", "C", "C", "C", "C", "C", "C", "C", "C", "C", "C", "C", "C", "C", "C", "C", "C", "C", "C", "C", "C", "C", "C", "C", "C", "C", "C", "C", "C", "C", "C", "C", "C", "C", "C", "C", "C", "C", "C", "C", "C", "C", "C", "C", "C", "C", "C", "C", "C", "C", "C", "C", "C", "C", "C", "C", "C", "C", "C", "C", "C", "C", "C", "C", "C", "C", "C", "C", "C", "C", "C", "C", "C", "C", "C", "C", "C", "C", "C", "C", "C", "C", "C", "C", "C", "C", "C", "C", "C", "O", "O", "O", "O", "V", "V", "Sb", "V", "Sb", "V", "V", "V", "V", "V", "Sb", "V", "V", "Sb", "V", "V", "V", "V", "Sb", "V", "V", "Sb", "V"], "cartesian_positions_angstrom": [[1.221, 3.795, -13.064], [3.732, 3.783, -12.069], [4.997, 1.263, -11.784], [2.482, 1.26, -11.713], [1.186, 1.263, -10.245], [3.8, 1.262, -10.197], [5.042, 3.777, -9.658], [2.516, 3.783, -9.624], [0.83, 1.261, -8.894], [4.192, 1.262, -8.877], [3.792, 3.774, -8.818], [1.239, 3.78, -8.828], [1.223, 2.51, -8.016], [1.215, 0.014, -8.016], [3.81, 5.046, -8.008], [3.815, 2.507, -8.0], [2.516, 2.486, -7.152], [2.514, 0.033, -7.157], [5.032, 5.02, -7.078], [0.006, 2.533, -7.073], [2.513, 3.779, -6.256], [2.513, 1.258, -6.237], [0.001, 1.256, -6.205], [-0.004, 3.778, -6.199], [3.766, 3.772, -5.336], [1.26, 3.776, -5.337], [1.261, 1.26, -5.332], [3.771, 1.257, -5.338], [3.77, 5.035, -4.451], [1.265, 2.519, -4.447], [3.771, 2.512, -4.449], [1.266, 5.035, -4.448], [2.518, 2.518, -3.561], [2.518, 0.0, -3.561], [0.0, 2.518, -3.561], [0.0, 0.0, -3.561], [2.518, 3.777, -2.67], [2.518, 1.259, -2.67], [0.0, 3.777, -2.67], [0.0, 1.259, -2.67], [3.777, 1.259, -1.78], [3.777, 3.777, -1.78], [1.259, 1.259, -1.78], [1.259, 3.777, -1.78], [3.777, 2.518, -0.89], [3.777, 5.036, -0.89], [1.259, 2.518, -0.89], [1.259, 5.036, -0.89], [0.0, 0.0, 0.0], [0.0, 2.518, 0.0], [2.518, 0.0, 0.0], [2.518, 2.518, 0.0], [0.0, 1.259, 0.89], [0.0, 3.777, 0.89], [2.518, 1.259, 0.89], [2.518, 3.777, 0.89], [1.259, 3.777, 1.78], [1.259, 1.259, 1.78], [3.777, 3.777, 1.78], [3.777, 1.259, 1.78], [1.259, 0.0, 2.67], [1.259, 2.518, 2.67], [3.777, 0.0, 2.67], [3.777, 2.518, 2.67], [2.518, 2.518, 3.561], [2.518, 0.0, 3.561], [5.036, 2.518, 3.561], [5.036, 0.0, 3.561], [5.032, 3.774, 4.448], [5.034, 1.261, 4.447], [2.514, 3.778, 4.452], [2.521, 1.257, 4.451], [1.249, 3.779, 5.337], [3.78, 3.78, 5.339], [1.254, 1.262, 5.334], [3.783, 1.258, 5.339], [3.787, 2.521, 6.228], [1.252, 0.006, 6.222], [3.779, 5.037, 6.228], [1.248, 2.519, 6.226], [2.52, 2.523, 7.08], [2.515, 0.003, 7.098], [5.033, 0.004, 7.129], [5.034, 2.521, 7.148], [2.52, 1.285, 7.961], [2.515, 3.759, 7.965], [5.042, 1.231, 8.048], [5.028, 3.813, 8.044], [1.307, 1.254, 8.9], [1.29, 3.795, 8.893], [3.737, 1.257, 8.902], [3.731, 3.8, 8.908], [1.282, 2.527, 9.709], [3.764, 2.526, 9.715], [1.675, -0.0, 9.77], [3.35, 0.01, 9.786], [5.036, 2.531, 10.514], [2.531, 2.523, 10.549], [1.278, -0.002, 11.088], [3.71, 0.004, 11.136], [5.0, 5.024, 12.609], [2.478, 5.031, 12.674], [1.214, 2.517, 12.961], [3.738, 2.526, 13.951], [3.777, 0.005, 15.112], [1.256, 3.848, 15.244], [1.256, 1.192, 15.249], [3.757, 2.522, 16.3], [5.035, 0.003, 17.578], [2.487, 0.005, 17.568], [1.243, 2.522, 17.613], [3.761, 2.522, 18.837], [1.235, 3.816, 20.012], [3.752, 0.003, 20.013], [1.235, 1.227, 20.012], [3.763, 2.52, 21.188], [5.038, 0.002, 22.446], [2.488, 0.004, 22.458], [1.244, 2.521, 22.411], [3.759, 2.52, 23.726], [1.261, 3.845, 24.781], [3.783, 0.002, 24.912], [1.262, 1.188, 24.773]]}, "structure_relaxed_in_r2scan": {"lattice_angstrom": [[5.035, 0.0, 0.0], [0.0, 5.035, 0.0], [-2.501, -1.27, 39.302]], "species": ["V", "Sb", "V", "V", "O", "O", "O", "O", "C", "C", "C", "C", "C", "C", "C", "C", "C", "C", "C", "C", "C", "C", "C", "C", "C", "C", "C", "C", "C", "C", "C", "C", "C", "C", "C", "C", "C", "C", "C", "C", "C", "C", "C", "C", "C", "C", "C", "C", "C", "C", "C", "C", "C", "C", "C", "C", "C", "C", "C", "C", "C", "C", "C", "C", "C", "C", "C", "C", "C", "C", "C", "C", "C", "C", "C", "C", "C", "C", "C", "C", "C", "C", "C", "C", "C", "C", "C", "C", "C", "C", "C", "C", "C", "C", "C", "C", "O", "O", "O", "O", "V", "V", "Sb", "V", "Sb", "V", "V", "V", "V", "V", "Sb", "V", "V", "Sb", "V", "V", "V", "V", "Sb", "V", "V", "Sb", "V"], "cartesian_positions_angstrom": [[1.208, 3.778, -13.144], [3.721, 3.778, -12.205], [4.963, 1.26, -11.819], [2.506, 1.259, -11.756], [1.186, 1.259, -10.243], [3.786, 1.256, -10.188], [5.042, 3.772, -9.67], [2.518, 3.775, -9.633], [0.834, 1.26, -8.915], [4.192, 1.252, -8.895], [3.797, 3.773, -8.833], [1.248, 3.777, -8.84], [1.222, 2.507, -8.025], [1.22, 0.012, -8.027], [3.818, 5.041, -8.013], [3.819, 2.501, -8.016], [2.519, 2.485, -7.162], [2.517, 0.031, -7.161], [5.04, 5.012, -7.078], [0.003, 2.535, -7.079], [2.513, 3.775, -6.262], [2.519, 1.258, -6.242], [-0.001, 1.256, -6.217], [0.004, 3.773, -6.198], [3.768, 3.776, -5.342], [1.266, 3.775, -5.337], [1.259, 1.255, -5.341], [3.776, 1.258, -5.341], [3.77, 5.036, -4.45], [1.265, 2.515, -4.45], [3.771, 2.516, -4.45], [1.266, 5.033, -4.448], [2.518, 2.518, -3.561], [2.518, 0.0, -3.561], [0.0, 2.518, -3.561], [0.0, 0.0, -3.561], [2.518, 3.777, -2.67], [2.518, 1.259, -2.67], [0.0, 3.777, -2.67], [0.0, 1.259, -2.67], [3.777, 1.259, -1.78], [3.777, 3.777, -1.78], [1.259, 1.259, -1.78], [1.259, 3.777, -1.78], [3.777, 2.518, -0.89], [3.777, 5.036, -0.89], [1.259, 2.518, -0.89], [1.259, 5.036, -0.89], [0.0, 0.0, 0.0], [0.0, 2.518, 0.0], [2.518, 0.0, 0.0], [2.518, 2.518, 0.0], [0.0, 1.259, 0.89], [0.0, 3.777, 0.89], [2.518, 1.259, 0.89], [2.518, 3.777, 0.89], [1.259, 3.777, 1.78], [1.259, 1.259, 1.78], [3.777, 3.777, 1.78], [3.777, 1.259, 1.78], [1.259, 0.0, 2.67], [1.259, 2.518, 2.67], [3.777, 0.0, 2.67], [3.777, 2.518, 2.67], [2.518, 2.518, 3.561], [2.518, 0.0, 3.561], [5.036, 2.518, 3.561], [5.036, 0.0, 3.561], [5.038, 3.776, 4.445], [5.036, 1.258, 4.448], [2.518, 3.775, 4.451], [2.517, 1.259, 4.451], [1.254, 3.776, 5.337], [3.786, 3.776, 5.333], [1.254, 1.26, 5.338], [3.782, 1.258, 5.335], [3.786, 2.517, 6.223], [1.257, -0.001, 6.225], [3.784, 5.033, 6.225], [1.255, 2.518, 6.229], [2.524, 2.518, 7.088], [2.52, 0.003, 7.098], [5.04, -0.006, 7.13], [5.036, 2.514, 7.148], [2.523, 1.277, 7.969], [2.52, 3.76, 7.967], [5.036, 1.222, 8.045], [5.043, 3.803, 8.047], [1.297, 1.253, 8.901], [1.302, 3.791, 8.907], [3.742, 1.244, 8.91], [3.746, 3.783, 8.906], [1.276, 2.518, 9.722], [3.768, 2.514, 9.716], [1.678, 0.006, 9.783], [3.356, -0.006, 9.794], [5.031, 2.525, 10.517], [2.528, 2.51, 10.548], [1.286, 0.0, 11.082], [3.715, -0.006, 11.12], [5.039, 5.028, 12.637], [2.463, 5.029, 12.697], [1.216, 2.51, 13.064], [3.738, 2.516, 14.004], [3.774, -0.004, 15.155], [1.256, 3.831, 15.342], [1.255, 1.197, 15.346], [3.758, 2.513, 16.374], [5.025, -0.004, 17.632], [2.501, -0.004, 17.628], [1.244, 2.514, 17.702], [3.763, 2.511, 18.898], [1.245, 3.818, 20.076], [3.762, -0.008, 20.077], [1.245, 1.203, 20.074], [3.764, 2.51, 21.255], [5.026, -0.01, 22.524], [2.504, -0.01, 22.527], [1.246, 2.508, 22.445], [3.761, 2.508, 23.782], [1.26, 3.822, 24.799], [3.779, -0.01, 25.009], [1.26, 1.194, 24.8]]}}], "notes_on_the_results": {"notes": ["the search could add or remove atoms at the chemical potentials given, as if from a reservoir, and the interface energy includes what that gained; had the two crystals been their only source, with pure elements left over, the same cells would give −2.29 J/m², or less if those elements reacted in turn"]}, "run_times": ["structure search with the learned potential PET-MAD (123 atoms): 1,339 s on 16 vCPUs (AMD EPYC).", "r²SCAN relaxation in our DFT code (123 atoms): 234 s on 16 vCPUs (AMD EPYC).", "r²SCAN single point in our DFT code (123 atoms): 398 s on 16 vCPUs (AMD EPYC)."]}